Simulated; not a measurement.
{"formula": "CrFeB2", "space_group": "Amm2", "property": "orbital make-up of the electronic states", "method": {"name": "r²SCAN, with Löwdin's projections of the states", "program": "our DFT code", "known_error": "In our tests on 61 crystals, our DFT code and VASP agreed within 0.05 eV on a centre and 1 point on a share nine times in ten, but another choice of orbitals often changes a share by 10 to 60% of itself, and typically moves a centre by 0.1 eV, or by 0.3 for an early metal's d and 0.7 for a metal's p."}, "notes": ["Our DFT code projects the states on free atoms' orbitals, made orthogonal by Löwdin's method, and our own script averages over energy, so counts and shares are approximate.", "A shell's centre is the mean energy of the middle 80% of its filled states, over all its element's atoms, and its marks are the means around their 10% and 90% points. Its count includes its share of the bonds, so a formally empty shell has one too.", "Energies are from the Fermi level, and states are counted down to −12 eV, or −17 for Cr 3d and B 2p. A shell may have gaps between its marks, so its centre is a mean and needn't be a level. Weight in a distant band can pull a mark far out, and the centre too.", "Densities of states are of both spins, and are converged to about 5%, except beside narrow peaks and in dips. Those at the Fermi level are averaged over about 0.1 eV, so beside a steep edge they take in its tail.", "The rest of the states lies in shells that aren't named, such as most elements' outer s, or in no orbital, as between the atoms. Most metals' empty p shells aren't projected on, so their neighbours' counts and shares take in part of that weight.", "The remaining notes are on the crystal's structure and ground state.", "r²SCAN can give a metal moments that are too large, or that the real one lacks, and can choose the wrong order."], "values": {"filled_shells": {"Cr 3d": {"electrons_per_atom": 5.2, "centre_eV": -2.88, "lower_mark_eV": -6.8, "upper_mark_eV": -0.6}, "Fe 3d": {"electrons_per_atom": 6.7, "centre_eV": -3.16, "lower_mark_eV": -5.9, "upper_mark_eV": -1.0}, "B 2p": {"electrons_per_atom": 2.6, "centre_eV": -5.53, "lower_mark_eV": -10.0, "upper_mark_eV": -2.6}}, "states_at_the_fermi_level_per_eV_per_atom": 0.33, "mean_states_per_eV_per_atom_in_ranges_from_the_fermi_level": {"−1.5 to 0 eV": 0.45, "−0.3 to 0 eV": 0.36, "0 to 0.3 eV": 0.41, "0 to 1.5 eV": 0.7}, "shares_at_the_fermi_level_percent": {"Cr 3d": 53, "Fe 3d": 35, "B 2p": 9, "the rest": 3}, "states_at_the_fermi_level_per_eV_per_atom_of_its_element": {"Cr 3d": 0.69, "Fe 3d": 0.46, "B 2p": 0.059}}, "structure": {"cell": {"a": 2.948, "b": 2.923, "c": 7.63}, "sites": [["Cr", "2a", 0, 0, 0], ["Fe", "2b", 0.5, 0, 0.2864], ["B", "2a", 0, 0, 0.711], ["B", "2b", 0.5, 0, 0.5752]], "relaxed_in": "r²SCAN", "starting_structure": "a calculated one from the Alexandria database"}, "ground_state": {"method": "r²SCAN", "program": "our DFT code", "energy_above_hull_meV_per_atom": 0, "magnetic_order": "ferromagnetic"}, "notes_on_the_results": {"notes": ["Within 1.5 eV of the Fermi level the density of states, per eV and atom and averaged over about 0.1 eV, is highest (0.96) at +1.15 eV. Within 1.5 eV of the Fermi level it is lowest (0.33) at −0.05 eV."]}, "run_times": {"this_property": ["Our DFT code, r²SCAN single point with density of states (4 atoms, 2,028 k-points, 12,672-point k-mesh for the density of states, spin-polarised): 49 s on 16 vCPUs (AMD EPYC)."]}}